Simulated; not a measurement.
{"formula": "CsLiTiSe3", "space_group": "Cmcm", "property": "band gap", "method": {"name": "HSE06, without phonons or spin–orbit coupling, but for the values that name the coupling", "program": "dft", "known_error": "In our tests on 150 semiconductors to which it gave 1 to 4 eV, HSE06 missed the measured gap by 0.3 eV on average, and was up to about 1 eV too narrow in ionic ones."}, "notes": ["HSE06's band edges were sought on its k-mesh, at points where the ground state's bands lie at or near their edges, and where its own levels pointed to a narrower gap. So a place that symmetry doesn't fix is usually taken from those bands, and is only rough.", "Coordinates of k are in the reciprocal axes of the conventional cell."], "structure": {"cell": {"a": 7.202, "b": 12.791, "c": 7.008}, "sites": [["Cs", "4c", 0, 0.2405, 0.25], ["Li", "4c", 0, 0.9331, 0.25], ["Ti", "4c", 0, 0.5547, 0.25], ["Se", "4c", 0, 0.7348, 0.25], ["Se", "8e", 0.2628, 0, 0]], "relaxed_in": "r²SCAN+rVV10", "starting_structure": "a calculated one, made by putting other elements into a structure from the Materials Project or the Crystallography Open Database and relaxing it with the learned potential PET-OMat"}, "values": {"band_gap_eV": 1.66, "gap_type": "indirect", "valence_top_at": "near k = (0.33, 1, 0)", "conduction_bottom_at": "Γ", "least_direct_gap_eV": 1.74, "least_direct_gap_at": "zone-boundary point k = (0, 1, 0)", "band_gap_with_spin_orbit_eV": 1.65}, "ground_state": {"method": "r²SCAN+rVV10", "program": "dft", "energy_above_hull_meV_per_atom": 26, "band_gap_eV": 1.04, "magnetic_order": "none"}, "notes_on_the_results": {"notes": ["The gap with spin–orbit coupling is HSE06's, less the 0.01 eV that the coupling takes from the gap in r²SCAN on this structure."]}, "run_times": {"this_property": ["HSE06 single point with band energies (12 atoms, 60 k-points, bands at 7 k-points): 31 s on 16 vCPUs (Intel Xeon).", "r²SCAN single point, 2 runs (12 atoms): 10 s (36 k-points) and 33 s (120 k-points) on 4 vCPUs (Intel Xeon).", "r²SCAN single point with band energies (12 atoms, 36 k-points, bands at 56 k-points): 12 s on 16 vCPUs (Intel Xeon).", "r²SCAN single point with band energies (12 atoms, 36 k-points, bands at 21 k-points): 21 s on 4 vCPUs (Intel Xeon).", "r²SCAN+SOC single point with band energies (12 atoms, 36 k-points, with a search for the band edges over many further k-points): 6 s on 16 vCPUs (AMD EPYC).", "Together these used 17 vCPU-minutes.", "Of these, the runs added for a study of the band edges with spin–orbit coupling (methods run: r²SCAN, r²SCAN+SOC) used 9.1 vCPU-minutes.", "A calculation may also rest on runs that weren't added for it."]}}